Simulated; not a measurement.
{"series": "on β-Si₃N₄(0001) with 6.0 NH₂ and 6.0 NH per nm²: MMe₃ binds at N–H and loses Me as CH₄", "what_changes": "the central atom M", "about": "These values are gathered from the members' own records, and the series may have further members that aren't given here. A pair of members is compared in the methods that have both. The methods disagree on it if two put it in opposite orders, each by more than any stated margin, and it's otherwise too close to tell if one is within that margin. Signs are counted likewise. A percentage is null where the mean size is within the margin. Agreement between methods doesn't show that they're right.", "quantities": [{"quantity": "the barrier from the lowest earlier minimum on the surface to the saddle, in eV", "methods_and_checks": ["Plane-wave PAW DFT on slabs in the DFT code, with no zero-point terms. A learned potential proposed the structures, r²SCAN+rVV10 converged them, and any other method is a single point on those. This sort of step missed our check against measurements. Against 4 measured apparent activation energies, of silanes with silica's OH and of water with Al–CH₃, with zero-point terms added, r²SCAN+rVV10 was off by 0.27 eV on average (31% of their mean size), and too low in 2. On the same structures the error was 0.26 eV (30%) in HSE06-D3(BJ), 0.28 eV (33%) in rev-vdW-DF2, 0.48 eV (56%) in RPBE. Of 5 differences over 0.3 eV between those cases, r²SCAN+rVV10 had the right sign in 3, and was off by 0.45 eV (55%) on average. One reference was measured in supercritical CO₂, and one is our slope through two measured rates. No barrier of a metal precursor, or on a nitride, was checked. As a rough test of energies, one molecule's ligand exchanges in r²SCAN+rVV10 released this share of a whole cycle's measured heat, which includes the film's condensation: 72% for Al₂O₃. RPBE has no dispersion term, so can put a state that dispersion binds, as it does a large adsorbed molecule, far too high. The methods' agreement is therefore also counted without it. A value “on a cluster” is a hybrid's on the slab, corrected to the named method on a cluster that is cut from it, and so isn't independent of that hybrid's."], "members": [{"member": "Al (monomer)", "r²SCAN+rVV10": 1.16, "CCSD(T) on a cluster": 1.37, "HSE06-D3(BJ)": 1.22, "rev-vdW-DF2": 1.1, "RPBE": 1.13, "ωB97M-V": 1.35}, {"member": "Ga", "r²SCAN+rVV10": 1.38, "CCSD(T) on a cluster": 1.59, "HSE06-D3(BJ)": 1.42, "rev-vdW-DF2": 1.31, "RPBE": 1.37, "ωB97M-V": 1.57}, {"member": "In", "r²SCAN+rVV10": 1.33, "CCSD(T) on a cluster": 1.54, "HSE06-D3(BJ)": 1.39, "rev-vdW-DF2": 1.26, "RPBE": 1.34, "ωB97M-V": 1.54}], "agreement": {"margin": 0.03, "all methods but CCSD(T) on a cluster and RPBE": {"on_each_member's_sign": {"agree": 3, "disagree": 0}, "on_each_pair's_order": {"agree": 2, "disagree": 0, "too_close_to_tell": 1}}, "all methods": {"on_each_member's_sign": {"agree": 3, "disagree": 0}, "on_each_pair's_order": {"agree": 2, "disagree": 0, "too_close_to_tell": 1}}, "HSE06-D3(BJ) against r²SCAN+rVV10": {"on_each_member's_sign": {"agree": 3, "disagree": 0}, "on_each_pair's_order": {"agree": 2, "disagree": 0, "too_close_to_tell": 1}, "mean_difference": 0.0533, "mean_absolute_difference_as_percent_of_the_mean_size": 4.1, "mean_absolute_difference_in_changes_between_members_as_percent_of_their_mean_size": 9.1}, "rev-vdW-DF2 against r²SCAN+rVV10": {"on_each_member's_sign": {"agree": 3, "disagree": 0}, "on_each_pair's_order": {"agree": 3, "disagree": 0}, "mean_difference": -0.0667, "mean_absolute_difference_as_percent_of_the_mean_size": 5.2, "mean_absolute_difference_in_changes_between_members_as_percent_of_their_mean_size": 4.5}, "ωB97M-V against r²SCAN+rVV10": {"on_each_member's_sign": {"agree": 3, "disagree": 0}, "on_each_pair's_order": {"agree": 2, "disagree": 0, "too_close_to_tell": 1}, "mean_difference": 0.197, "mean_absolute_difference_as_percent_of_the_mean_size": 15.2, "mean_absolute_difference_in_changes_between_members_as_percent_of_their_mean_size": 9.1}, "CCSD(T) on a cluster against r²SCAN+rVV10": {"on_each_member's_sign": {"agree": 3, "disagree": 0}, "on_each_pair's_order": {"agree": 3, "disagree": 0}, "mean_difference": 0.21, "mean_absolute_difference_as_percent_of_the_mean_size": 16.3, "mean_absolute_difference_in_changes_between_members_as_percent_of_their_mean_size": 0.0}, "RPBE against r²SCAN+rVV10": {"on_each_member's_sign": {"agree": 3, "disagree": 0}, "on_each_pair's_order": {"agree": 2, "disagree": 0, "too_close_to_tell": 1}, "mean_difference": -0.01, "mean_absolute_difference_as_percent_of_the_mean_size": 1.3, "mean_absolute_difference_in_changes_between_members_as_percent_of_their_mean_size": 18.2}}}, {"quantity": "the largest rise on the whole way from the reactants to the products, any desorption included, in eV", "methods_and_checks": ["Plane-wave PAW DFT on slabs in the DFT code, with no zero-point terms. A learned potential proposed the structures, r²SCAN+rVV10 converged them, and any other method is a single point on those. This sort of step missed our check against measurements. Against 4 measured apparent activation energies, of silanes with silica's OH and of water with Al–CH₃, with zero-point terms added, r²SCAN+rVV10 was off by 0.27 eV on average (31% of their mean size), and too low in 2. On the same structures the error was 0.26 eV (30%) in HSE06-D3(BJ), 0.28 eV (33%) in rev-vdW-DF2, 0.48 eV (56%) in RPBE. Of 5 differences over 0.3 eV between those cases, r²SCAN+rVV10 had the right sign in 3, and was off by 0.45 eV (55%) on average. One reference was measured in supercritical CO₂, and one is our slope through two measured rates. No barrier of a metal precursor, or on a nitride, was checked. As a rough test of energies, one molecule's ligand exchanges in r²SCAN+rVV10 released this share of a whole cycle's measured heat, which includes the film's condensation: 72% for Al₂O₃. RPBE has no dispersion term, so can put a state that dispersion binds, as it does a large adsorbed molecule, far too high. The methods' agreement is therefore also counted without it. A value “on a cluster” is a hybrid's on the slab, corrected to the named method on a cluster that is cut from it, and so isn't independent of that hybrid's."], "members": [{"member": "Al (monomer)", "r²SCAN+rVV10": 1.16, "CCSD(T) on a cluster": 1.37, "HSE06-D3(BJ)": 1.22, "rev-vdW-DF2": 1.1, "RPBE": 1.13, "ωB97M-V": 1.35}, {"member": "Ga", "r²SCAN+rVV10": 1.38, "CCSD(T) on a cluster": 1.59, "HSE06-D3(BJ)": 1.42, "rev-vdW-DF2": 1.31, "RPBE": 1.37, "ωB97M-V": 1.57}, {"member": "In", "r²SCAN+rVV10": 1.33, "CCSD(T) on a cluster": 1.54, "HSE06-D3(BJ)": 1.39, "rev-vdW-DF2": 1.26, "RPBE": 1.34, "ωB97M-V": 1.54}], "agreement": {"margin": 0.03, "all methods but CCSD(T) on a cluster and RPBE": {"on_each_member's_sign": {"agree": 3, "disagree": 0}, "on_each_pair's_order": {"agree": 2, "disagree": 0, "too_close_to_tell": 1}}, "all methods": {"on_each_member's_sign": {"agree": 3, "disagree": 0}, "on_each_pair's_order": {"agree": 2, "disagree": 0, "too_close_to_tell": 1}}, "HSE06-D3(BJ) against r²SCAN+rVV10": {"on_each_member's_sign": {"agree": 3, "disagree": 0}, "on_each_pair's_order": {"agree": 2, "disagree": 0, "too_close_to_tell": 1}, "mean_difference": 0.0533, "mean_absolute_difference_as_percent_of_the_mean_size": 4.1, "mean_absolute_difference_in_changes_between_members_as_percent_of_their_mean_size": 9.1}, "rev-vdW-DF2 against r²SCAN+rVV10": {"on_each_member's_sign": {"agree": 3, "disagree": 0}, "on_each_pair's_order": {"agree": 3, "disagree": 0}, "mean_difference": -0.0667, "mean_absolute_difference_as_percent_of_the_mean_size": 5.2, "mean_absolute_difference_in_changes_between_members_as_percent_of_their_mean_size": 4.5}, "ωB97M-V against r²SCAN+rVV10": {"on_each_member's_sign": {"agree": 3, "disagree": 0}, "on_each_pair's_order": {"agree": 2, "disagree": 0, "too_close_to_tell": 1}, "mean_difference": 0.197, "mean_absolute_difference_as_percent_of_the_mean_size": 15.2, "mean_absolute_difference_in_changes_between_members_as_percent_of_their_mean_size": 9.1}, "CCSD(T) on a cluster against r²SCAN+rVV10": {"on_each_member's_sign": {"agree": 3, "disagree": 0}, "on_each_pair's_order": {"agree": 3, "disagree": 0}, "mean_difference": 0.21, "mean_absolute_difference_as_percent_of_the_mean_size": 16.3, "mean_absolute_difference_in_changes_between_members_as_percent_of_their_mean_size": 0.0}, "RPBE against r²SCAN+rVV10": {"on_each_member's_sign": {"agree": 3, "disagree": 0}, "on_each_pair's_order": {"agree": 2, "disagree": 0, "too_close_to_tell": 1}, "mean_difference": -0.01, "mean_absolute_difference_as_percent_of_the_mean_size": 1.3, "mean_absolute_difference_in_changes_between_members_as_percent_of_their_mean_size": 18.2}}}, {"quantity": "the saddle's energy from the gas, in eV", "methods_and_checks": ["Plane-wave PAW DFT on slabs in the DFT code, with no zero-point terms. A learned potential proposed the structures, r²SCAN+rVV10 converged them, and any other method is a single point on those. This sort of step missed our check against measurements. Against 4 measured apparent activation energies, of silanes with silica's OH and of water with Al–CH₃, with zero-point terms added, r²SCAN+rVV10 was off by 0.27 eV on average (31% of their mean size), and too low in 2. On the same structures the error was 0.26 eV (30%) in HSE06-D3(BJ), 0.28 eV (33%) in rev-vdW-DF2, 0.48 eV (56%) in RPBE. Of 5 differences over 0.3 eV between those cases, r²SCAN+rVV10 had the right sign in 3, and was off by 0.45 eV (55%) on average. One reference was measured in supercritical CO₂, and one is our slope through two measured rates. No barrier of a metal precursor, or on a nitride, was checked. As a rough test of energies, one molecule's ligand exchanges in r²SCAN+rVV10 released this share of a whole cycle's measured heat, which includes the film's condensation: 72% for Al₂O₃. RPBE has no dispersion term, so can put a state that dispersion binds, as it does a large adsorbed molecule, far too high. The methods' agreement is therefore also counted without it. A value “on a cluster” is a hybrid's on the slab, corrected to the named method on a cluster that is cut from it, and so isn't independent of that hybrid's."], "members": [{"member": "Al (monomer)", "r²SCAN+rVV10": -0.32, "CCSD(T) on a cluster": -0.13, "HSE06-D3(BJ)": -0.34, "rev-vdW-DF2": -0.2, "RPBE": 0.64, "ωB97M-V": -0.11}, {"member": "Ga", "r²SCAN+rVV10": 0.31, "CCSD(T) on a cluster": 0.48, "HSE06-D3(BJ)": 0.28, "rev-vdW-DF2": 0.42, "RPBE": 1.28, "ωB97M-V": 0.52}, {"member": "In", "r²SCAN+rVV10": 0.25, "CCSD(T) on a cluster": 0.44, "HSE06-D3(BJ)": 0.24, "rev-vdW-DF2": 0.38, "RPBE": 1.25, "ωB97M-V": 0.47}], "agreement": {"margin": 0.03, "all methods but CCSD(T) on a cluster and RPBE": {"on_each_member's_sign": {"agree": 3, "disagree": 0}, "on_each_pair's_order": {"agree": 3, "disagree": 0}}, "all methods": {"on_each_member's_sign": {"agree": 2, "disagree": 1}, "on_each_pair's_order": {"agree": 2, "disagree": 0, "too_close_to_tell": 1}}, "HSE06-D3(BJ) against r²SCAN+rVV10": {"on_each_member's_sign": {"agree": 3, "disagree": 0}, "on_each_pair's_order": {"agree": 3, "disagree": 0}, "mean_difference": -0.02, "mean_absolute_difference_as_percent_of_the_mean_size": 6.8, "mean_absolute_difference_in_changes_between_members_as_percent_of_their_mean_size": 3.2}, "rev-vdW-DF2 against r²SCAN+rVV10": {"on_each_member's_sign": {"agree": 3, "disagree": 0}, "on_each_pair's_order": {"agree": 3, "disagree": 0}, "mean_difference": 0.12, "mean_absolute_difference_as_percent_of_the_mean_size": 40.9, "mean_absolute_difference_in_changes_between_members_as_percent_of_their_mean_size": 3.2}, "ωB97M-V against r²SCAN+rVV10": {"on_each_member's_sign": {"agree": 3, "disagree": 0}, "on_each_pair's_order": {"agree": 3, "disagree": 0}, "mean_difference": 0.213, "mean_absolute_difference_as_percent_of_the_mean_size": 72.7, "mean_absolute_difference_in_changes_between_members_as_percent_of_their_mean_size": 1.6}, "CCSD(T) on a cluster against r²SCAN+rVV10": {"on_each_member's_sign": {"agree": 3, "disagree": 0}, "on_each_pair's_order": {"agree": 3, "disagree": 0}, "mean_difference": 0.183, "mean_absolute_difference_as_percent_of_the_mean_size": 62.5, "mean_absolute_difference_in_changes_between_members_as_percent_of_their_mean_size": 3.2}, "RPBE against r²SCAN+rVV10": {"on_each_member's_sign": {"agree": 2, "disagree": 1}, "on_each_pair's_order": {"agree": 2, "disagree": 0, "too_close_to_tell": 1}, "mean_difference": 0.977, "mean_absolute_difference_as_percent_of_the_mean_size": 333.0, "mean_absolute_difference_in_changes_between_members_as_percent_of_their_mean_size": 6.3}}}, {"quantity": "the adsorption energy, in eV", "methods_and_checks": ["Plane-wave PAW DFT on slabs in the DFT code, with no zero-point terms. A learned potential proposed the structures, r²SCAN+rVV10 converged them, and any other method is a single point on those. This sort of step missed our check against measurements. Against 4 measured apparent activation energies, of silanes with silica's OH and of water with Al–CH₃, with zero-point terms added, r²SCAN+rVV10 was off by 0.27 eV on average (31% of their mean size), and too low in 2. On the same structures the error was 0.26 eV (30%) in HSE06-D3(BJ), 0.28 eV (33%) in rev-vdW-DF2, 0.48 eV (56%) in RPBE. Of 5 differences over 0.3 eV between those cases, r²SCAN+rVV10 had the right sign in 3, and was off by 0.45 eV (55%) on average. One reference was measured in supercritical CO₂, and one is our slope through two measured rates. No barrier of a metal precursor, or on a nitride, was checked. As a rough test of energies, one molecule's ligand exchanges in r²SCAN+rVV10 released this share of a whole cycle's measured heat, which includes the film's condensation: 72% for Al₂O₃. RPBE has no dispersion term, so can put a state that dispersion binds, as it does a large adsorbed molecule, far too high. The methods' agreement is therefore also counted without it. A value “on a cluster” is a hybrid's on the slab, corrected to the named method on a cluster that is cut from it, and so isn't independent of that hybrid's."], "members": [{"member": "Al (monomer)", "r²SCAN+rVV10": -1.48, "CCSD(T) on a cluster": -1.5, "HSE06-D3(BJ)": -1.57, "rev-vdW-DF2": -1.3, "RPBE": -0.5, "ωB97M-V": -1.46}, {"member": "Ga", "r²SCAN+rVV10": -1.08, "CCSD(T) on a cluster": -1.11, "HSE06-D3(BJ)": -1.14, "rev-vdW-DF2": -0.89, "RPBE": -0.09, "ωB97M-V": -1.06}, {"member": "In", "r²SCAN+rVV10": -1.08, "CCSD(T) on a cluster": -1.1, "HSE06-D3(BJ)": -1.15, "rev-vdW-DF2": -0.88, "RPBE": -0.1, "ωB97M-V": -1.07}], "agreement": {"margin": 0.03, "all methods but CCSD(T) on a cluster and RPBE": {"on_each_member's_sign": {"agree": 3, "disagree": 0}, "on_each_pair's_order": {"agree": 2, "disagree": 0, "too_close_to_tell": 1}}, "all methods": {"on_each_member's_sign": {"agree": 3, "disagree": 0}, "on_each_pair's_order": {"agree": 2, "disagree": 0, "too_close_to_tell": 1}}, "HSE06-D3(BJ) against r²SCAN+rVV10": {"on_each_member's_sign": {"agree": 3, "disagree": 0}, "on_each_pair's_order": {"agree": 2, "disagree": 0, "too_close_to_tell": 1}, "mean_difference": -0.0733, "mean_absolute_difference_as_percent_of_the_mean_size": 6.0, "mean_absolute_difference_in_changes_between_members_as_percent_of_their_mean_size": 7.5}, "rev-vdW-DF2 against r²SCAN+rVV10": {"on_each_member's_sign": {"agree": 3, "disagree": 0}, "on_each_pair's_order": {"agree": 2, "disagree": 0, "too_close_to_tell": 1}, "mean_difference": 0.19, "mean_absolute_difference_as_percent_of_the_mean_size": 15.7, "mean_absolute_difference_in_changes_between_members_as_percent_of_their_mean_size": 5.0}, "ωB97M-V against r²SCAN+rVV10": {"on_each_member's_sign": {"agree": 3, "disagree": 0}, "on_each_pair's_order": {"agree": 2, "disagree": 0, "too_close_to_tell": 1}, "mean_difference": 0.0167, "mean_absolute_difference_as_percent_of_the_mean_size": 1.4, "mean_absolute_difference_in_changes_between_members_as_percent_of_their_mean_size": 2.5}, "CCSD(T) on a cluster against r²SCAN+rVV10": {"on_each_member's_sign": {"agree": 3, "disagree": 0}, "on_each_pair's_order": {"agree": 2, "disagree": 0, "too_close_to_tell": 1}, "mean_difference": -0.0233, "mean_absolute_difference_as_percent_of_the_mean_size": 1.9, "mean_absolute_difference_in_changes_between_members_as_percent_of_their_mean_size": 2.5}, "RPBE against r²SCAN+rVV10": {"on_each_member's_sign": {"agree": 3, "disagree": 0}, "on_each_pair's_order": {"agree": 2, "disagree": 0, "too_close_to_tell": 1}, "mean_difference": 0.983, "mean_absolute_difference_as_percent_of_the_mean_size": 81.0, "mean_absolute_difference_in_changes_between_members_as_percent_of_their_mean_size": 2.5}}}, {"quantity": "the reaction energy, in eV", "methods_and_checks": ["Plane-wave PAW DFT on slabs in the DFT code, with no zero-point terms. A learned potential proposed the structures, r²SCAN+rVV10 converged them, and any other method is a single point on those. This sort of step missed our check against measurements. Against 4 measured apparent activation energies, of silanes with silica's OH and of water with Al–CH₃, with zero-point terms added, r²SCAN+rVV10 was off by 0.27 eV on average (31% of their mean size), and too low in 2. On the same structures the error was 0.26 eV (30%) in HSE06-D3(BJ), 0.28 eV (33%) in rev-vdW-DF2, 0.48 eV (56%) in RPBE. Of 5 differences over 0.3 eV between those cases, r²SCAN+rVV10 had the right sign in 3, and was off by 0.45 eV (55%) on average. One reference was measured in supercritical CO₂, and one is our slope through two measured rates. No barrier of a metal precursor, or on a nitride, was checked. As a rough test of energies, one molecule's ligand exchanges in r²SCAN+rVV10 released this share of a whole cycle's measured heat, which includes the film's condensation: 72% for Al₂O₃. RPBE has no dispersion term, so can put a state that dispersion binds, as it does a large adsorbed molecule, far too high. The methods' agreement is therefore also counted without it. A value “on a cluster” is a hybrid's on the slab, corrected to the named method on a cluster that is cut from it, and so isn't independent of that hybrid's."], "members": [{"member": "Al (monomer)", "note": "In RPBE another of its products lies lower.", "r²SCAN+rVV10": -1.78, "HSE06-D3(BJ)": -1.84, "rev-vdW-DF2": -1.57, "RPBE": -0.66, "ωB97M-V": -1.8}, {"member": "Ga", "r²SCAN+rVV10": -0.95, "CCSD(T) on a cluster": -0.99, "HSE06-D3(BJ)": -1.01, "rev-vdW-DF2": -0.9, "RPBE": -0.48, "ωB97M-V": -0.92}, {"member": "In", "note": "In RPBE another of its products lies lower.", "r²SCAN+rVV10": -1.27, "HSE06-D3(BJ)": -1.27, "rev-vdW-DF2": -0.98, "RPBE": -0.05, "ωB97M-V": -1.22}], "agreement": {"margin": 0.03, "all methods but RPBE and CCSD(T) on a cluster": {"on_each_member's_sign": {"agree": 3, "disagree": 0}, "on_each_pair's_order": {"agree": 3, "disagree": 0}}, "all methods": {"on_each_member's_sign": {"agree": 3, "disagree": 0}, "on_each_pair's_order": {"agree": 2, "disagree": 1}}, "HSE06-D3(BJ) against r²SCAN+rVV10": {"on_each_member's_sign": {"agree": 3, "disagree": 0}, "on_each_pair's_order": {"agree": 3, "disagree": 0}, "mean_difference": -0.04, "mean_absolute_difference_as_percent_of_the_mean_size": 3.0, "mean_absolute_difference_in_changes_between_members_as_percent_of_their_mean_size": 7.2}, "rev-vdW-DF2 against r²SCAN+rVV10": {"on_each_member's_sign": {"agree": 3, "disagree": 0}, "on_each_pair's_order": {"agree": 3, "disagree": 0}, "mean_difference": 0.183, "mean_absolute_difference_as_percent_of_the_mean_size": 13.8, "mean_absolute_difference_in_changes_between_members_as_percent_of_their_mean_size": 28.9}, "ωB97M-V against r²SCAN+rVV10": {"on_each_member's_sign": {"agree": 3, "disagree": 0}, "on_each_pair's_order": {"agree": 3, "disagree": 0}, "mean_difference": 0.02, "mean_absolute_difference_as_percent_of_the_mean_size": 2.5, "mean_absolute_difference_in_changes_between_members_as_percent_of_their_mean_size": 8.4}, "RPBE against r²SCAN+rVV10": {"on_each_member's_sign": {"agree": 3, "disagree": 0}, "on_each_pair's_order": {"agree": 2, "disagree": 1}, "mean_difference": 0.937, "mean_absolute_difference_as_percent_of_the_mean_size": 70.3, "mean_absolute_difference_in_changes_between_members_as_percent_of_their_mean_size": 90.4}}}]}